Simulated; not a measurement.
{"formula": "IrAg2Sn8", "space_group": "P-1", "property": "Bader charges", "method": {"name": "r²SCAN, with Bader's analysis of the density", "program": "our DFT code", "known_error": "In our tests on over 100 crystals, our DFT code's and VASP's mean charges of an element differed by 0.01 e in the median, and by about 0.3 e at most, in perchlorates, where our DFT code's match a calculation with all the electrons."}, "notes": ["Sites are numbered by element in the order of the structure's list, and are given only where an element's atoms differ by 0.05 e or more.", "A Bader charge is not an oxidation state: in a salt it's usually smaller, and in an alloy it also counts how the atoms share the space.", "Our own script averages the atoms' charges, and gives any maximum of the density on a bond between two like atoms of a non-metal or metalloid to those atoms.", "Electrons between the atoms, as in an electride, count as an atom's unless the density has a maximum there.", "The values leave out spin–orbit coupling.", "The remaining notes are on the crystal's structure and ground state.", "r²SCAN puts grey tin, the reference for Sn, about 0.1 eV per atom too far below white tin, the metal (against the real difference in Mehl et al., arXiv:2010.07168). So a metal's formation energy can be about 0.1 eV too high for each Sn atom, as our fit to measured intermetallics also finds, with a wide scatter. That changes its energy above the hull only where elemental Sn is a competing phase."], "structure": {"cell": {"a": 4.605, "b": 7.592, "c": 8.218, "alpha": 81.34, "beta": 88.62, "gamma": 88.57}, "sites": [["Ir", "1a", 0, 0, 0], ["Ag", "2i", 0.4226, 0.1881, 0.4644], ["Sn", "2i", 0.0736, 0.9009, 0.3346], ["Sn", "2i", 0.0885, 0.3613, 0.9059], ["Sn", "2i", 0.4252, 0.5438, 0.3182], ["Sn", "2i", 0.4876, 0.8597, 0.8731]], "relaxed_in": "r²SCAN", "starting_structure": "a calculated one from the Alexandria database"}, "values": {"mean_charges_e": {"Ir": -1.21, "Ag": -0.27, "Sn": 0.22}, "charges_of_unlike_sites_e": {"Sn1": 0.29, "Sn2": 0.13, "Sn3": 0.1, "Sn4": 0.36}, "mean_basin_volumes_Å3": {"Ir": 24.0, "Ag": 23.2, "Sn": 26.7}}, "ground_state": {"method": "r²SCAN", "program": "our DFT code", "energy_above_hull_meV_per_atom": 132, "magnetic_order": "none"}, "run_times": {"this_property": ["Our DFT code, r²SCAN single point with Bader charges (11 atoms, 330 k-points): 44 s on 16 vCPUs (Intel Xeon)."]}}